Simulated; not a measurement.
{"formula": "Li4FeP6O18", "space_group": "P1", "property": "relaxed structure and formation energy", "method": {"name": "r²SCAN+U (U = 2.5 eV on Fe)", "program": "dft", "known_error": "On oxides and halides with a U in our tests, it missed measured formation enthalpies by 0.03 eV per atom and volumes by 1% on average. Its competing phases and elements may have used any of our builds. Put on one zero, their energies agreed within 0.13 meV per atom in nine of ten, but about one magnetic run in fifty ended in another state."}, "notes": ["DFT took every step of the relaxation. No distortion of lower symmetry was looked for, except any that an order of spins or orbitals brings, so the crystal may be unstable against one.", "The hull is built from a list of measured and predicted phases of these elements, in the same method. Most of those were relaxed by a learned potential and then loosely by DFT, which in a few left the potential's cell as it was.", "The energies of the metals with a U, and of O₂, F₂ and Cl₂, each have a shift that is fitted to measured formation enthalpies.", "A label such as Li1 counts that element's sites, in the structure's order.", "The formation energy is relative to bcc Li, Fe's fitted energy, black P (measured enthalpies usually start from red P or else from white P, which lies higher) and O₂'s fitted energy.", "In our tests on oxides, the gap in r²SCAN with a U missed measured ones by 0.5 eV on average, and was about as often too wide as too narrow.", "r²SCAN+U can choose the wrong magnetic order, or give one to a crystal that really has none."], "caution": "Some of these results are doubtful; see the notes after them.", "values": {"formation_energy_eV_per_atom": -2.418, "energy_above_hull_meV_per_atom": 52, "band_gap_eV": 3.62, "gap_is_direct": true, "least_direct_gap_eV": 3.62, "density_g_per_cm3": 2.52, "volume_Å3_per_atom": 12.69, "magnetic_order": "ferromagnetic", "kind_of_order_is_decided_in_this_method": false, "net_moment_μB_per_formula_unit": 4.0, "dimensions_of_bonding": 3, "is_polar": true, "nearest_neighbours_Å": {"P–O": 1.47, "Li–O": 1.92, "Fe–O": 2.0}, "neighbours": {"Li1 and Li3": "5 O at 1.95 to 2.29 Å [LiO₅ square pyramid]", "Li2": "4 O (1 at 1.92, 2 at 1.94 and 1 at 2.56 Å) [LiO₄, all to one side, with angles of 81 to 165°]", "Li4": "5 O at 2.04 to 2.23 Å [LiO₅ square pyramid]", "Fe": "5 O at 2.00 to 2.15 Å [FeO₅ square pyramid]", "P1, P2, P3, P4, P5 and P6": "4 O at 1.47 to 1.63 Å", "O1": "1 P at 1.48 Å and 2 Li at 1.92 and 2.23 Å", "O2 and O18": "1 P at 1.50 Å and 3 Li at 1.94 to 2.20 Å", "O3": "1 P at 1.51 Å, 2 Li at 2.12 and 2.29 Å and 1 Fe at 2.15 Å", "O4 and O13": "1 P at 1.48 Å and 1 Fe at 2.00 to 2.09 Å (P–O–Fe 124 to 138°)", "O5 and O9": "1 P at 1.50 to 1.51 Å, 1 Li at 2.07 to 2.10 Å and 1 Fe at 2.08 to 2.12 Å", "O6, O8, O11, O15 and O17": "2 P at 1.60 to 1.62 Å (122 to 126° apart)", "O7 and O14": "1 P at 1.48 to 1.49 Å and 2 Li at 1.94 to 2.04 Å", "O10 and O16": "1 P at 1.47 Å and 1 Li at 1.95 to 2.04 Å", "O12": "2 P at 1.61 and 1.63 Å (123° apart) and 1 Li at 2.56 Å"}, "shortest_distances_of_other_pairs_Å": {"Li–Li": 2.8, "Li–Fe": 3.06}, "lowest_mixture_of_other_formulas": [{"formula": "LiPO3", "space_group": "P2/c", "share_of_atoms": 0.517, "formation_energy_eV_per_atom": -2.547}, {"formula": "LiFeP3O9", "space_group": "P2_12_12_1", "share_of_atoms": 0.483, "formation_energy_eV_per_atom": -2.388, "structure_is_from": "the Materials Project"}], "energy_above_that_mixture_meV_per_atom": 52, "lower_form_from_a_second_start": {"space_group": "P1", "cell": {"a": 7.196, "b": 7.368, "c": 9.374, "alpha": 113, "beta": 108.91, "gamma": 111.37}, "sites": [["Li", "1a", 0, 0, 0], ["Li", "1a", 0.2464, 0.6385, 0.4694], ["Li", "1a", 0.4289, 1.1043, 0.6965], ["Li", "1a", 0.9835, 0.6751, 0.6965], ["Fe", "1a", 0.366, 0.3617, 0.0004], ["P", "1a", 0.2733, 0.7748, 0.068], ["P", "1a", 0.5158, 0.2718, 0.3235], ["P", "1a", 0.8014, 0.9915, 0.6402], ["P", "1a", 0.6281, 0.1037, 0.0552], ["P", "1a", 0.9053, 0.8192, 0.3602], ["P", "1a", 1.1308, 0.3152, 0.615], ["O", "1a", -0.0802, 0.2326, 0.6514], ["O", "1a", 0.0617, 0.7469, 0.9383], ["O", "1a", 0.3349, 0.337, 0.7499], ["O", "1a", 0.2496, 0.572, 0.0783], ["O", "1a", 0.3301, 0.2763, 0.1951], ["O", "1a", 0.3969, 1.0038, 0.2731], ["O", "1a", 0.1615, 0.5199, 0.6061], ["O", "1a", 0.4765, 0.8547, 0.0251], ["O", "1a", 0.462, 0.1205, 0.9209], ["O", "1a", 0.6486, 0.4439, 0.5249], ["O", "1a", 0.7415, 0.8015, 0.4444], ["O", "1a", 0.7019, 0.2886, 0.2604], ["O", "1a", 0.7402, 0.6429, 0.158], ["O", "1a", 0.9879, 1.0107, 0.7891], ["O", "1a", 0.573, -0.0672, 0.6252], ["O", "1a", 0.8442, 0.1362, 0.0612], ["O", "1a", 1.0115, 1.0869, 0.4109], ["O", "1a", 1.1082, 0.8166, 0.4677]]}}, "structure": {"cell": {"a": 7.235, "b": 7.448, "c": 8.367, "alpha": 105.02, "beta": 104.68, "gamma": 112.88}, "sites": [["Li", "1a", 0, 0, 0], ["Li", "1a", 0.0727, 0.5059, 0.5054], ["Li", "1a", 0.2333, 0.9178, 0.7562], ["Li", "1a", 0.8234, 0.5431, 0.7144], ["Fe", "1a", 0.405, 0.3849, 0.0426], ["P", "1a", 0.2938, 0.7718, 0.0702], ["P", "1a", 0.4572, 0.1831, 0.3349], ["P", "1a", 0.5878, 0.8019, 0.6531], ["P", "1a", 0.6625, 0.1283, 0.0911], ["P", "1a", 0.7944, 0.7358, 0.4152], ["P", "1a", 0.9531, 0.1536, 0.6682], ["O", "1a", -0.0014, 0.3606, 0.6578], ["O", "1a", 0.1219, 0.7824, 0.935], ["O", "1a", 0.1182, 0.1389, 0.8088], ["O", "1a", 0.2588, 0.5626, 0.0719], ["O", "1a", 0.3061, 0.2192, 0.2029], ["O", "1a", 0.3509, 0.9274, 0.2714], ["O", "1a", 0.3616, 0.7539, 0.632], ["O", "1a", 0.521, 0.8804, 0.0492], ["O", "1a", 0.5229, 0.1788, 0.9616], ["O", "1a", 0.5295, 0.291, 0.5304], ["O", "1a", 0.5798, 0.6869, 0.4577], ["O", "1a", 0.675, 0.2371, 0.29], ["O", "1a", 0.7214, 0.63, 0.2175], ["O", "1a", 0.7214, 0.7588, 0.7893], ["O", "1a", 0.7228, 0.0487, 0.6839], ["O", "1a", 0.8834, 0.1753, 0.1037], ["O", "1a", 0.9058, 0.9893, 0.4739], ["O", "1a", 0.9426, 0.6899, 0.5393]], "relaxed_in": "r²SCAN+U (U = 2.5 eV on Fe)", "before_relaxation": {"source": "a calculated one from the Alexandria database", "space_group": "P1", "cell": {"a": 7.323, "b": 7.571, "c": 8.613, "alpha": 105.27, "beta": 104.97, "gamma": 112.98}, "sites": [["Li", "1a", 0, 0, 0], ["Li", "1a", 0.081, 0.5139, 0.5033], ["Li", "1a", 0.2434, 0.929, 0.7529], ["Li", "1a", 0.8259, 0.5477, 0.7052], ["Fe", "1a", 0.409, 0.3908, 0.0424], ["P", "1a", 0.2941, 0.7756, 0.0633], ["P", "1a", 0.4599, 0.1864, 0.3259], ["P", "1a", 0.5973, 0.813, 0.6496], ["P", "1a", 0.6654, 0.1328, 0.0884], ["P", "1a", 0.8001, 0.7429, 0.4151], ["P", "1a", 0.9649, 0.1621, 0.664], ["O", "1a", 0.0069, 0.3656, 0.6512], ["O", "1a", 0.1203, 0.783, 0.9296], ["O", "1a", 0.1341, 0.1525, 0.8024], ["O", "1a", 0.2619, 0.5693, 0.0658], ["O", "1a", 0.3099, 0.2237, 0.1966], ["O", "1a", 0.3509, 0.9313, 0.2613], ["O", "1a", 0.3719, 0.7674, 0.627], ["O", "1a", 0.5207, 0.8849, 0.0429], ["O", "1a", 0.5295, 0.1861, 0.962], ["O", "1a", 0.532, 0.2926, 0.5184], ["O", "1a", 0.5866, 0.6963, 0.4569], ["O", "1a", 0.6787, 0.2406, 0.2845], ["O", "1a", 0.7235, 0.6369, 0.2201], ["O", "1a", 0.7271, 0.7669, 0.7828], ["O", "1a", 0.7367, 0.059, 0.6823], ["O", "1a", 0.886, 0.1777, 0.1032], ["O", "1a", 0.9146, 0.9954, 0.473], ["O", "1a", 0.9482, 0.6967, 0.536]]}}, "notes_on_the_results": {"notes": ["Through its 4 to 5 O, each Li shares edges with 2 to 3 Li and 0 to 1 Fe, and corners with 5 P. Through its 5 O, Fe shares edges with 2 Li, and corners with 5 P. Through their 4 O, P1, P2, P4 and P5 each share corners with 3 Li, 1 Fe and 2 P (P–O–P 122 to 126°). Through its 4 O, P3 shares corners with 4 Li and 2 P (P–O–P 123 to 125°). Through its 4 O, P6 shares corners with 4 Li, 1 Fe and 2 P (P–O–P 123 to 125°).", "Started from a learned potential's guess instead, DFT relaxes the crystal into another form, with space group P1 and 12.32 Å³ per atom, which is 11 meV per atom lower, and which the energy above the hull doesn't count. That form is ferromagnetic, with moments of up to 3.45 μB within atomic spheres.", "Neighbours in that form: Li1 has 4 O (1 at 1.84, 1 at 1.97 and 2 at 1.98 Å) [LiO₄, with angles of 94 to 154°]. Li2 has 3 O (1 at 1.92, 1 at 1.94 and 1 at 1.99 Å) [LiO₃, with angles of 92, 103 and 113°]. Li3 has 4 O at 1.96 to 2.02 Å [LiO₄, with angles of 89 to 163°]. Li4 has 4 O at 1.91 to 2.26 Å [LiO₄, with angles of 87 to 141°]. Fe has 6 O at 2.02 to 2.32 Å [FeO₆ octahedron, uneven bonds, angles 81 to 103°]. P1, P2, P3, P4, P5 and P6 have 4 O at 1.46 to 1.62 Å. O1, O6, O8, O11, O12 and O17 have 2 P at 1.60 to 1.62 Å (122 to 129° apart). O2, O7, O15 and O18 have 1 P at 1.48 to 1.49 Å and 2 Li at 1.92 to 2.16 Å. O3, O5 and O9 have 1 P at 1.50 to 1.51 Å, 1 Li at 1.97 to 2.01 Å and 1 Fe at 2.09 to 2.21 Å. O4 and O13 have 1 P at 1.48 to 1.49 Å and 1 Fe at 2.02 to 2.17 Å (P–O–Fe 129 to 132°). O10 and O16 have 1 P at 1.46 to 1.47 Å and 1 Li at 1.84 to 1.91 Å. O14 has 1 P at 1.50 Å, 2 Li at 1.98 and 2.26 Å and 1 Fe at 2.32 Å. The shortest Li–Li distance is 2.69 Å and Li–Fe 2.98 Å.", "The other values and the later notes are of the crystal, and not of that form.", "No other structure of this formula was found to lie lower.", "The magnetic order is undecided, since the lowest states are too close to rank with confidence. The spins lie 7.2 Å or more apart and hardly couple, so they would be paramagnetic at all but the lowest temperatures.", "Occupations of the d shells' natural orbitals, out of 1 for each spin, with U = 2.5 eV on Fe: Fe, majority 1.00 × 3, 0.99 × 2 and minority 0.99, 0.11, 0.05, 0.03 × 2.", "The electrons with a U may settle in several states, and this is the lowest that a search found in this cell.", "The band gap is direct, at Γ. Both edges of the gap belong to the minority spin. The valence bands are as high at the zone-boundary point k = (0.5, 0, −0.5), to within 0.01 eV. Here k is in the reciprocal axes of the conventional cell."]}, "run_times": {"relaxation_and_ground_state": ["The learned potential PET-OMat, first guess at the structure, which DFT may not use (29 atoms): 23 s on 4 vCPUs (AMD EPYC).", "r²SCAN+U single point, 46 runs: from 6 s (29 atoms, 36 k-points, light settings) to 3.0 min (58 atoms, 64 k-points, spin-polarised) on 16 vCPUs, summing to 35 min.", "r²SCAN+U search for the lowest filling of the orbitals, 4 runs (29 atoms, 8 k-points, spin-polarised, light settings): 82 s to 2.3 min each on 4 vCPUs (Intel Xeon), summing to 6.8 min.", "r²SCAN+U relaxation, 4 runs (29 atoms, spin-polarised): from 35 s (18 k-points, 7 steps) to 2.0 min (36 k-points, 7 steps) on 16 vCPUs, summing to 4.7 min.", "r²SCAN+U single point with band energies, 2 runs (29 atoms, 128 k-points, spin-polarised): 1.8 min (bands at 29 k-points) and 2.4 min (bands at 124 k-points) on 16 vCPUs (Intel Xeon).", "Together these used 12 vCPU-hours."]}}